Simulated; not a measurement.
{"material": "P6/mmm YSi₂(10-10) on C2/m Pt₃Si(11-1)", "family": "joints between two conductors", "design": {"substrate": "Pt3Si", "film": "YSi2 P6/mmm", "fit": 1}, "method": "One abrupt interface between two stoichiometric slabs in vacuum, at 0 K, with the film strained to the substrate. Indices are on the axes of each space group's standard setting. Each crystal was relaxed beforehand in r²SCAN+rVV10 in VASP. The learned potential PET-MAD ranked its faces and endings, and with D3 chose the arrangement, and but for magnetic metals and some other magnets set the film's thinning and inner displacements and each slab's far face, which DFT holds as they are. r²SCAN+rVV10 in our DFT code (PAW, 480 eV, dipole correction) relaxed up to 6 Å on each side of the interface, and the same atoms of each slab alone, for up to three pairs of endings. The values are those of the pair with the highest work of separation less the cost of its two cuts, which is the potential's less what the bare slabs gain in DFT.", "check_against_measurements": {"summary": "The works were compared with published values for 30 pairs. The 6 pairs of solid elements, whose values rest on estimated surface energies, were 0.27 J/m² off (root mean square), but the 24 of a metal on a carbide, nitride or boride, mostly measured as liquid drops and then raised by 28% (the median by which the solid metals' calculated surface energies exceed their liquids' measured surface tensions), were 1.3 J/m² too high on average, and their differences hardly beat predicting none (1.15 against 1.26 J/m²). The work functions of 41 faces, nearly all of elements, were 0.31 eV off, and 0.11 eV too low on average. Works between other compounds, and the distance, are unchecked. About a fifth of the library was added after this comparison: most of its magnets, ordered alloys and semimetals, every crystal of over 24 atoms, and those with Pr, Nd or a noble gas.", "properties": {"work of separation": {"bar": "missed, with an error in a change of 1.18 J/m², against a bar of 0.45 and 1.44 for predicting no change", "least_change_taken_as_resolved": "1.45 J/m²"}, "contact potential": {"bar": "missed, with an error in a change of 0.41 eV, against a bar of 0.30 and 0.82 for predicting no change", "least_change_taken_as_resolved": "0.45 eV"}}}, "warnings": ["Nothing tests how far the two crystals would react in time, or whether this interface could be grown. Other faces, endings or oxygen contents can give very different values."], "caution": "Some of these results are doubtful; see the notes after them.", "substrate": {"formula": "Pt3Si", "space_group": "C2/m", "lattice_lengths_A": [7.682, 7.844, 5.382], "face": "(11-1)", "cells_in_the_ending": 1, "outer_planes_before_relaxing": "Pt, Pt₂Si at 0.7 Å, Pt₂Si at 2.5 Å", "on_the_relaxed_bare_face": "each element's outermost atom lies at a depth of 0.0 Å for Pt and 0.3 Å for Si", "bare_work_function_eV": 5.37}, "film": {"formula": "YSi2", "space_group": "P6/mmm", "lattice_lengths_A": [4.067, 4.067, 3.975], "face": "(10-10)", "cells_in_the_ending": 1, "outer_planes_before_relaxing": "Si, Y at 1.2 Å, Si at 2.3 Å", "on_the_relaxed_bare_face": "each element's outermost atom lies at a depth of 0.0 Å for Si and 1.1 Å for Y", "note": "The lattice lengths are the unstrained crystal's, and the bare levels the strained film's.", "bare_work_function_eV": 4.58}, "fit": "5 cells of YSi₂(10-10) on 3 of Pt₃Si(11-1), with [1-213] along [101], in 80.1 Å² and 132 atoms; the film is strained by +0.5% and −1.3% in the plane and +0.8% along its normal", "values": {"work_of_separation_J_per_m2": 3.57, "shortest_distance_across_A": 2.35, "contact_potential_eV": -0.79}, "standard_errors": {}, "definitions": {"work_of_separation_J_per_m2": "The energy to part the interface into two relaxed slabs, with the film still strained.", "shortest_distance_across_A": "The shortest distance between an atom of the substrate and one of the film.", "contact_potential_eV": "The film's work function less the substrate's, on the bare faces that join."}, "search": ["the learned potential PET-MAD, with D3's dispersion, relaxed 32 placings of 2 pairs of endings, and has a work of separation of 3.77 J/m² for this one", "Pt₃Si ends, before relaxing and in one cell of its face, in Pt, Pt₂Si at 0.7 Å, Pt₂Si at 2.5 Å", "YSi₂ ends, before relaxing and in one cell of its face, in Si, Y at 1.2 Å, Si at 2.3 Å"], "other_endings": ["in the same DFT with Pt₃Si ending in Pt₂Si, Pt at 0.8 Å, Pt at 2.0 Å, Pt₂Si at 2.7 Å, which ranks 0.26 J/m² behind: contact potential −0.90 eV and work of separation 3.43 J/m², with a bare work function of 5.48 eV for Pt₃Si and Si–Pt nearest across (its joined cell's furthest atom, of Pt, moved 2.12 Å; less sure, for a rearranged joined cell and the start of a reaction or of mixing)"], "bonding": "shortest distance across 2.35 Å (Si–Pt, the film's atom first); contacts within 1.17 times their covalent radii and 0.7 Å of both atoms' shortest: Si–Pt 22.5 per nm² at 2.35–2.53 Å, Y–Pt 5.0 per nm² at 2.92–3.06 Å, Y–Si 2.5 per nm² at 3.39–3.44 Å", "structure": {"cell_A": [[-2.805, 4.866, 0.0], [-13.663, -4.866, 0.0], [0.0, 0.0, 40.32]], "symbols": "Pt Pt Si Pt Pt Si Pt Pt Pt Pt Si Pt Pt Si Pt Pt Pt Pt Si Pt Pt Si Pt Pt Pt Pt Si Pt Pt Si Pt Pt Pt Pt Si Pt Pt Si Pt Pt Pt Pt Si Pt Pt Si Pt Pt Pt Pt Si Pt Pt Si Pt Pt Pt Pt Si Pt Pt Si Pt Pt Pt Pt Si Pt Pt Si Pt Pt Si Y Si Si Y Si Si Y Si Si Y Si Si Y Si Si Y Si Si Y Si Si Y Si Si Y Si Si Y Si Si Y Si Si Y Si Si Y Si Si Y Si Si Y Si Si Y Si Si Y Si Si Y Si Si Y Si Si Y Si", "substrate_atoms": 72, "positions_from_the_learned_potential_A": [[-8.68, 0.44, 7.25], [-5.88, -0.24, 7.47], [-4.3, 2.48, 7.51], [-6.72, 2.49, 7.7], [-4.89, 3.84, 9.48], [-4.43, -0.56, 9.31], [-8.67, 1.59, 9.65], [-5.96, 1.27, 10.15], [-5.45, -1.23, 11.39], [-5.59, 3.34, 12.01], [-7.06, 0.58, 12.09], [-9.44, 1.04, 12.2], [-7.38, 2.23, 13.83], [-4.26, 2.69, 13.95], [-0.22, -0.03, 14.04], [-2.99, -0.35, 14.44], [-5.8, 2.21, 15.96], [-8.41, 1.68, 16.45], [-4.11, -0.59, 16.54], [-3.8, 4.28, 16.58], [-10.24, 0.66, 18.93], [-6.32, 1.48, 18.15], [-2.98, -0.89, 18.81], [-8.26, 2.66, 19.01], [-3.19, 0.44, 7.25], [-3.19, 4.63, 7.47], [-12.48, -2.38, 7.51], [-14.89, -2.38, 7.7], [-13.07, -1.02, 9.48], [-15.41, -0.56, 9.31], [-3.18, 1.59, 9.65], [-14.14, -3.6, 10.15], [-2.76, 3.64, 11.39], [-13.77, -1.53, 12.01], [-1.58, 0.58, 12.09], [-3.95, 1.04, 12.2], [-1.89, 2.23, 13.83], [-12.44, -2.17, 13.95], [-11.21, -0.03, 14.01], [-13.96, -0.43, 14.56], [-14.25, -2.62, 16.32], [-3.25, 1.66, 16.22], [-15.14, -0.49, 16.69], [-11.69, -0.5, 16.62], [-4.04, 1.76, 19.01], [-1.87, 1.06, 18.03], [-12.98, -0.06, 19.25], [-15.18, -1.73, 19.07], [-14.16, 0.44, 7.25], [-11.36, -0.24, 7.47], [-6.99, -2.38, 7.51], [-9.4, -2.38, 7.7], [-7.58, -1.02, 9.48], [-9.92, -0.56, 9.31], [-11.36, -3.27, 9.65], [-11.45, 1.27, 10.15], [-10.94, -1.23, 11.39], [-8.28, -1.53, 12.01], [-12.55, 0.58, 12.09], [-12.12, -3.82, 12.2], [-10.06, -2.64, 13.83], [-6.95, -2.17, 13.95], [-5.75, -0.06, 14.07], [-8.51, -0.29, 14.49], [-8.2, -2.61, 15.93], [-11.64, -3.14, 16.14], [-9.35, -0.46, 16.72], [-6.41, -0.47, 16.81], [-13.28, -4.03, 18.76], [-9.74, -3.35, 17.49], [-8.25, -1.48, 18.66], [-11.13, -2.15, 19.0], [-8.97, -1.2, 33.07], [-10.37, 1.24, 31.98], [-12.82, -0.22, 30.8], [-9.49, -3.14, 29.58], [-10.9, -0.71, 28.37], [-9.49, -3.14, 27.26], [-8.97, -1.19, 26.07], [-10.36, 1.26, 24.93], [-12.81, -0.21, 23.75], [-9.49, -3.09, 22.57], [-10.88, -0.65, 21.56], [-9.27, -3.01, 20.24], [-12.82, -0.22, 33.07], [-11.42, -2.65, 31.98], [-13.87, -4.11, 30.8], [-13.34, -2.17, 29.58], [-14.75, 0.27, 28.37], [-13.35, -2.17, 27.26], [-12.82, -0.22, 26.07], [-11.42, -2.65, 24.94], [-13.91, -4.17, 23.72], [-13.38, -2.19, 22.6], [-14.75, 0.26, 21.54], [-13.2, -2.2, 20.29], [-4.06, 1.72, 33.07], [-2.66, -0.71, 31.98], [-7.92, 2.7, 30.8], [-4.58, -0.22, 29.58], [-5.99, 2.21, 28.37], [-4.59, -0.22, 27.26], [-4.06, 1.73, 26.07], [-2.67, -0.71, 24.91], [-7.87, 2.7, 23.72], [-4.59, -0.19, 22.48], [-6.04, 2.25, 21.4], [-4.93, -0.17, 20.12], [-13.87, -4.12, 33.07], [-15.27, -1.68, 31.98], [-4.07, 1.73, 30.8], [-3.54, 3.67, 29.58], [-2.14, 1.24, 28.37], [-3.54, 3.67, 27.26], [-13.87, -4.11, 26.07], [-15.29, -1.69, 24.92], [-4.07, 1.75, 23.7], [-3.59, 3.69, 22.4], [-2.18, 1.27, 21.41], [-3.59, 3.91, 20.02], [-7.92, 2.69, 33.07], [-6.51, 0.27, 31.98], [-8.97, -1.19, 30.8], [-8.44, 0.75, 29.58], [-7.04, -1.68, 28.37], [-8.44, 0.75, 27.26], [-7.92, 2.7, 26.07], [-6.5, 0.28, 24.91], [-8.93, -1.14, 23.74], [-8.39, 0.74, 22.45], [-7.0, -1.72, 21.56], [-8.17, 0.52, 20.05]], "relaxed_positions_A": [[-8.68, 0.44, 7.25], [-5.88, -0.24, 7.47], [-4.3, 2.48, 7.51], [-6.72, 2.49, 7.7], [-4.89, 3.84, 9.48], [-4.43, -0.56, 9.31], [-8.67, 1.59, 9.65], [-5.96, 1.27, 10.15], [-5.45, -1.23, 11.39], [-5.59, 3.34, 12.01], [-7.06, 0.58, 12.09], [-9.44, 1.04, 12.2], [-7.38, 2.23, 13.83], [-4.26, 2.69, 13.95], [-0.21, -0.01, 14.05], [-2.99, -0.36, 14.44], [-5.81, 2.2, 15.98], [-8.45, 1.71, 16.4], [-4.13, -0.6, 16.56], [-3.85, 4.29, 16.59], [-10.27, 0.64, 18.96], [-6.33, 1.49, 18.2], [-3.01, -0.9, 18.85], [-8.32, 2.68, 18.96], [-3.19, 0.44, 7.25], [-3.19, 4.63, 7.47], [-12.48, -2.38, 7.51], [-14.89, -2.38, 7.7], [-13.07, -1.02, 9.48], [-15.41, -0.56, 9.31], [-3.18, 1.59, 9.65], [-14.14, -3.6, 10.15], [-2.76, 3.64, 11.39], [-13.77, -1.53, 12.01], [-1.58, 0.58, 12.09], [-3.95, 1.04, 12.2], [-1.89, 2.23, 13.83], [-12.44, -2.17, 13.95], [-11.2, -0.04, 14.03], [-13.96, -0.43, 14.55], [-14.27, -2.57, 16.37], [-3.25, 1.63, 16.25], [-15.19, -0.46, 16.69], [-11.69, -0.5, 16.62], [-4.06, 1.75, 19.03], [-1.89, 1.06, 18.07], [-13.02, -0.06, 19.28], [-15.19, -1.75, 19.12], [-14.16, 0.44, 7.25], [-11.36, -0.24, 7.47], [-6.99, -2.38, 7.51], [-9.4, -2.38, 7.7], [-7.58, -1.02, 9.48], [-9.92, -0.56, 9.31], [-11.36, -3.27, 9.65], [-11.45, 1.27, 10.15], [-10.94, -1.23, 11.39], [-8.28, -1.53, 12.01], [-12.55, 0.58, 12.09], [-12.12, -3.82, 12.2], [-10.06, -2.64, 13.83], [-6.95, -2.17, 13.95], [-5.74, -0.05, 14.07], [-8.5, -0.29, 14.47], [-8.25, -2.56, 15.97], [-11.64, -3.15, 16.14], [-9.36, -0.43, 16.71], [-6.43, -0.44, 16.81], [-13.3, -4.04, 18.75], [-9.76, -3.38, 17.52], [-8.25, -1.44, 18.68], [-11.14, -2.16, 19.02], [-8.96, -1.22, 33.1], [-10.36, 1.21, 32.01], [-12.82, -0.25, 30.83], [-9.48, -3.17, 29.61], [-10.89, -0.73, 28.4], [-9.48, -3.17, 27.29], [-8.96, -1.22, 26.1], [-10.36, 1.25, 24.96], [-12.8, -0.2, 23.79], [-9.46, -3.1, 22.6], [-10.85, -0.68, 21.6], [-9.27, -3.01, 20.24], [-12.81, -0.25, 33.1], [-11.41, -2.68, 32.01], [-13.87, -4.14, 30.83], [-13.34, -2.2, 29.61], [-14.74, 0.24, 28.4], [-13.34, -2.19, 27.29], [-12.81, -0.25, 26.1], [-11.42, -2.66, 25.0], [-13.9, -4.18, 23.78], [-13.36, -2.2, 22.64], [-14.75, 0.27, 21.61], [-13.2, -2.2, 20.32], [-4.06, 1.7, 33.1], [-2.65, -0.73, 32.01], [-7.91, 2.67, 30.83], [-4.58, -0.25, 29.61], [-5.98, 2.19, 28.4], [-4.58, -0.25, 27.29], [-4.05, 1.7, 26.1], [-2.65, -0.74, 24.95], [-7.89, 2.7, 23.77], [-4.57, -0.2, 22.54], [-6.03, 2.24, 21.49], [-4.91, -0.2, 20.16], [-13.86, -4.14, 33.1], [-15.27, -1.71, 32.01], [-4.06, 1.7, 30.83], [-3.53, 3.64, 29.61], [-2.13, 1.21, 28.4], [-3.53, 3.65, 27.29], [-13.86, -4.14, 26.1], [-15.27, -1.72, 24.97], [-4.04, 1.73, 23.76], [-3.57, 3.67, 22.46], [-2.15, 1.25, 21.5], [-3.6, 3.9, 20.03], [-7.91, 2.67, 33.1], [-6.51, 0.24, 32.01], [-8.96, -1.22, 30.83], [-8.43, 0.72, 29.61], [-7.03, -1.71, 28.4], [-8.44, 0.73, 27.29], [-7.91, 2.67, 26.1], [-6.49, 0.27, 24.94], [-8.93, -1.15, 23.79], [-8.38, 0.75, 22.49], [-6.99, -1.7, 21.6], [-8.18, 0.55, 20.06]], "largest_force_eV_per_A": 0.018}, "notes_on_the_results": {"warnings": ["The joined cell has rearranged, moving an atom of Pt in Pt₃Si by 2.0 Å, and another search could end elsewhere."]}, "run_times": ["structure search with the learned potential PET-MAD and D3 (132 atoms): 354 s on 16 vCPUs (AMD EPYC).", "r²SCAN+rVV10 relaxation of a slab in our DFT code, 5 runs (60 to 132 atoms): 64 to 368 s each on 16 vCPUs (AMD EPYC).", "r²SCAN+rVV10 single point of a slab in our DFT code, 5 runs (60 to 132 atoms): 24 to 175 s each on 16 vCPUs (AMD EPYC)."]}